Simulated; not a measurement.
{"formula": "Na2SnAs2Se6", "space_group": "P-3", "property": "relaxed structure and formation energy", "method": {"name": "r²SCAN+rVV10", "program": "dft"}, "notes": ["A learned potential took the relaxation's first steps, and DFT finished it. No distortion of lower symmetry was looked for, except any that an order of spins or orbitals brings, so the crystal may be unstable against one.", "The values with spin–orbit coupling rest on a further run, with no atom moved. All the others leave it out.", "The hull is built from a list of measured and predicted phases of these elements, in the same method. Most of those were relaxed by a learned potential and then loosely by DFT, which in a few left the potential's cell as it was.", "Our list of phases has no other structure of this formula, so none was compared."], "caution": "Some of these results are doubtful; see the notes after them.", "values": {"formation_energy_eV_per_atom": -0.584, "energy_above_hull_meV_per_atom": 4, "cohesive_energy_eV_per_atom": 3.13, "band_gap_eV": 0.63, "gap_is_direct": false, "least_direct_gap_eV": 1.2, "density_g_per_cm3": 4.68, "volume_Å3_per_atom": 25.45, "magnetic_order": "none", "formation_energy_with_spin_orbit_eV_per_atom": -0.582, "band_gap_with_spin_orbit_eV": 0.63, "least_direct_gap_with_spin_orbit_eV": 1.14, "dimensions_of_bonding": 3, "is_polar": false, "nearest_neighbours_Å": {"As–Se": 2.42, "Sn–Se": 2.71, "Na–Se": 2.99}, "neighbours": {"Na": "6 Se (3 at 2.99 and 3 at 3.15 Å) and 1 As at 3.17 Å [1 more As at 3.63 Å]", "Sn": "6 Se at 2.71 Å [SnSe₆ octahedron, angles 86 to 94°]", "As": "3 Se at 2.42 Å and 1 Na at 3.17 Å", "Se": "1 As at 2.42 Å, 1 Sn at 2.71 Å and 2 Na at 2.99 and 3.15 Å"}, "lowest_mixture_of_other_formulas": [{"formula": "NaAsSe2", "space_group": "Cc", "share_of_atoms": 0.727, "formation_energy_eV_per_atom": -0.642, "structure_is_by_analogy": true}, {"formula": "SnSe2", "space_group": "P-3m1", "share_of_atoms": 0.273, "formation_energy_eV_per_atom": -0.443, "structure_is_from": "the Materials Project"}], "energy_above_that_mixture_meV_per_atom": 4}, "structure": {"cell": {"a": 6.895, "c": 6.801}, "sites": [["Na", "2d", "1/3", "2/3", 0.4044], ["Sn", "1a", 0, 0, 0], ["As", "2d", "1/3", "2/3", 0.9389], ["Se", "6g", 0.0732, 0.3389, 0.7543]], "relaxed_in": "r²SCAN+rVV10", "before_relaxation": {"source": "a calculated one, made by putting other elements into a structure from the Materials Project or the Crystallography Open Database and relaxing it with the learned potential PET-OMat", "space_group": "P-3", "cell": {"a": 6.972, "c": 6.988}, "sites": [["Na", "2d", "1/3", "2/3", 0.4174], ["Sn", "1a", 0, 0, 0], ["As", "2d", "1/3", "2/3", 0.9486], ["Se", "6g", 0.0691, 0.3423, 0.762]]}}, "notes_on_the_results": {"notes": ["With a gap as narrow as this crystal's, r²SCAN+rVV10 can put the wrong valley lowest, as it does in Ge.", "Through its 6 Se, Na shares a face with 1 As, edges with 3 Na, and corners with 6 Sn and 3 As. Through its 6 Se, Sn shares corners with 12 Na and 6 As. Through its 3 Se, As shares a face with 1 Na, and corners with 3 Na and 3 Sn.", "The formation energy is relative to bcc Na, grey Sn, grey As and trigonal Se.", "No moments survive from a start with parallel spins.", "The band gap is indirect, from a point near k = (0.32, −0.1, 0.41) to Γ. The least direct gap lies at a point near k = (0.06, 0, 0). Here k is in the reciprocal axes of the conventional cell.", "At its size, the gap in r²SCAN+rVV10 is typically 20 to 40% too narrow, by our tests, and can be under half the real one."], "on_the_method": {"known_error": "On compounds with a large volume per atom in our tests, it missed measured formation enthalpies by 0.06 eV per atom and volumes by 1.7% on average. Its competing phases and elements may have used any of our builds. Put on one zero, their energies agreed within 0.13 meV per atom in nine of ten, but about one magnetic run in fifty ended in another state."}}, "run_times": {"relaxation_and_ground_state": ["The learned potential PET-MAD, first guess at the structure, which DFT may not use (11 atoms): 13 s on 4 vCPUs (AMD EPYC).", "r²SCAN+rVV10 single point, 3 runs (11 atoms): from 14 s (4×4×4 k-mesh) to 30 s (4×4×4 k-mesh, spin-polarised) on 4 vCPUs (Intel Xeon), summing to 68 s.", "r²SCAN+rVV10 relaxation (11 atoms, 81 k-points, 7 steps): 10 s on 16 vCPUs (Intel Xeon).", "r²SCAN+rVV10 single point with band energies, 3 runs (11 atoms, 96 k-points): from 5 s (bands at 25 k-points) to 19 s (bands at 91 k-points) on 16 vCPUs, summing to 32 s.", "r²SCAN+rVV10 single point with band energies (11 atoms, 96 k-points, bands at 21 k-points): 22 s on 4 vCPUs (Intel Xeon).", "r²SCAN+rVV10+SOC single point with band energies (11 atoms, 4×4×4 k-mesh, bands at 12 k-points): 15 s on 16 vCPUs (Intel Xeon).", "Together these used 22 vCPU-minutes."]}}